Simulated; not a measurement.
{"formula": "AlHf4S8", "space_group": "F-43m", "property": "optical response and colour of a metal", "method": {"name": "r²SCAN", "program": "dft", "known_error": "In our tests on 21 metals, its reflectance near 633 nm missed the measured one by 4 percentage points in the median, but by 19 to 28 in copper, TiN and AuAl₂, and in an earlier test by 38 in VN."}, "notes": ["The spectrum is that of independent particles, without local fields or spin–orbit coupling. The free electrons' damping isn't calculated, but taken as 0.1 eV. The transitions between bands are smeared by 0.1 eV, and their lifetimes, which would smooth peaks and dips, are left out.", "A reflectance is a flat surface's at normal incidence, and the colour is that of its mirror reflection in daylight. They and ε are means over polarisations. The film is free-standing and has that mean ε, and the sunlight is AM1.5G. The sphere is far smaller than the wavelength, and a value for a range is a mean over photon energy.", "The lowest plasmon is taken as the first energy at which ε₁ rises through zero with an ε₂ under 2, or under 5 if that zero is sharp. The strongest peak of energy loss can lie far higher. Over 8 eV ε₁ often grazes zero, so the plasmon can be many eV wide, and another zero could have counted. Its energy hasn't been tested against measurement."], "structure": {"cell": {"a": 10.278}, "sites": [["Al", "4a", 0, 0, 0], ["Hf", "16e", 0.3865, 0.3865, 0.3865], ["S", "16e", 0.1284, 0.1284, 0.1284], ["S", "16e", 0.6286, 0.6286, 0.6286]], "relaxed_in": "r²SCAN", "starting_structure": "a guess, made by putting other elements into a structure that a learned potential had relaxed, and scaling its cell"}, "values": {"unscreened_plasma_energy_of_free_electrons_eV": 2.28, "lowest_plasmon_eV": 20.24, "interband_onset_eV": null, "reflectance_percent": {"450 nm": 25, "550 nm": 16, "633 nm": 12, "650 nm": 12}, "permittivity_at_633_nm": {"ε1": 3.9, "ε2": 1.4}, "interband_ε2": {"0.5 eV": 22, "0.75 eV": 13, "1 eV": 9.4, "1.25 eV": 3.6, "1.5 eV": 2.3, "2 eV": 1.2, "3 eV": 3.1, "5 eV": 3.1}, "colour_CIELAB": {"L*": 47, "a*": 1, "b*": -15, "C*": 15}, "sunlight_absorbed_by_an_opaque_piece_percent": 71, "daylight_through_a_10_nm_film_percent": 83, "absorption_of_a_small_sphere_in_water_um2_per_um3": {"400 to 700 nm": 3.9, "700 to 1350 nm": 17}, "mean_interband_ε2_from_800_to_2500_nm": 8.4}, "ground_state": {"method": "r²SCAN", "program": "dft", "energy_above_hull_meV_per_atom": 34, "magnetic_order": "none"}, "notes_on_the_results": {"notes": ["The mean ε₁ first rises through zero at 1.40 eV, but with an ε₂ of 3.0 that is too damped to count as a plasmon. With such a loss a zero counts only if its width is under a fifth of its energy, and this one's width is 0.59 eV. The lowest zero that is sharp, or has little loss, is the plasmon at 20.24 eV.", "Up to 8 eV, the mean ε₂ of the transitions between bands has local peaks of 9.3 at 3.4 eV and 10 at 6.6 eV. It is already over 1 at 0.3 eV, the lowest energy that is looked at, so no onset is given. But it falls under 1 higher up. Counting only energies below 5 eV, it stays there longest from 2.37 eV, and that stretch ends at 2.70 eV. A clear window, in which it stays under 1 just above the plasmon, is looked for only where the plasmon lies under 5 eV.", "Between 0.5 and 5 eV, a small sphere of it in water absorbs with its most prominent peak at 1.23 eV, where its cross-section for each volume is 29 μm² per μm³ and ε is −2.1 + 4.1i. The sphere's plasmon needs ε₁ near −3.5 and a small ε₂."]}, "run_times": {"this_property": ["r²SCAN single point with independent-particle optics (13 atoms, 6×6×6 k-mesh, 177 bands, k·p interpolation between the k-points): 65 s on 4 vCPUs (AMD EPYC)."]}}